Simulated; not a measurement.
{"formula": "Sr2CuSbS5", "space_group": "Cmc2_1", "property": "band gap", "method": {"name": "HSE06, without phonons or spin–orbit coupling, but for the values that name the coupling", "program": "dft", "known_error": "In our tests on 80 compounds of Cu or Ag, HSE06 missed the measured gap by 0.35 eV on average, and was usually too narrow."}, "notes": ["HSE06's band edges were sought on its k-mesh, at points where the ground state's bands lie at or near their edges, and where its own levels pointed to a narrower gap. So a place that symmetry doesn't fix is usually taken from those bands, and is only rough.", "The change that spin–orbit coupling makes to the gap is from HSE06 made self-consistent with it.", "Coordinates of k are in the reciprocal axes of the conventional cell."], "structure": {"cell": {"a": 4.002, "b": 18.29, "c": 11.365}, "sites": [["Sr", "4a", 0, 0.1135, 0], ["Sr", "4a", 0, 0.1138, 0.408], ["Cu", "4a", 0, 0.4466, 0.143], ["Sb", "4a", 0, 0.2232, 0.7081], ["S", "4a", 0, 0.0825, 0.7072], ["S", "4a", 0, 0.279, 0.0551], ["S", "4a", 0, 0.2795, 0.3595], ["S", "4a", 0, 0.3594, 0.7054], ["S", "4a", 0, 0.4988, 0.9651]], "relaxed_in": "r²SCAN", "starting_structure": "a calculated one from the Alexandria database"}, "values": {"band_gap_eV": 0.4, "gap_type": "indirect", "valence_top_at": "zone-boundary point k = (0, 1, 0)", "conduction_bottom_at": "near k = (0.12, 0, 0)", "least_direct_gap_eV": 0.5, "least_direct_gap_at": "near k = (0.13, 0.06, 0)", "band_gap_with_spin_orbit_eV": 0.39, "least_direct_gap_with_spin_orbit_eV": 0.49}, "ground_state": {"method": "r²SCAN", "program": "dft", "energy_above_hull_meV_per_atom": 88, "band_gap_eV": 0.14, "band_gap_with_spin_orbit_eV": 0.12, "magnetic_order": "none"}, "notes_on_the_results": {"notes": ["The coupling changes the ground state's gap by at most a third, and on average narrows its direct gaps by under a third of the least one, so the bands are taken not to be inverted by it."]}, "run_times": {"this_property": ["HSE06 single point with band energies, 3 runs (18 atoms, 60 k-points): from 40 s (bands at 9 k-points) to 61 s (bands at 13 k-points) on 32 vCPUs (AMD EPYC), summing to 2.6 min.", "HSE06 single point with band energies, 8 runs (18 atoms): from 30 s (10 k-points, bands at 6 k-points) to 50 s (24 k-points, bands at 6 k-points) on 16 vCPUs (AMD EPYC), summing to 5.2 min.", "HSE06 single point (18 atoms, 60 k-points): 35 s on 32 vCPUs (AMD EPYC).", "HSE06 single point, 2 runs (18 atoms): 19 s (10 k-points) and 31 s (24 k-points) on 16 vCPUs (AMD EPYC).", "HSE06+SOC single point with band energies, 3 runs (18 atoms, 24 k-points): from 3.7 min (bands at 3 k-points) to 5.8 min (bands at 10 k-points) on 32 vCPUs (AMD EPYC), summing to 15 min.", "Together these used 11 vCPU-hours."]}}